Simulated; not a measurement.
{"molecule": "TaO2H", "what": "The cross section and rate for the ionisation of hydridodioxotantalum by electrons, with its polarisability, in the gas", "formula": "HO2Ta", "about": "Each species is calculated as one molecule in vacuum, in its lowest form found. Molecules are chosen to fill series, and some have never been made.", "series": ["The ions of MO2H, in the gas", "The ions of TaO2X, in the gas", "The ions of TaOₙH, in the gas"], "method": {"structure": "The lowest form found of the neutral, a singlet, from starts that the learned potential OrbMol-v2 proposed. It was relaxed in ωB97X-D3(BJ), in PySCF.", "cross_section": "The binary-encounter-Bethe (BEB) model of Kim and Rudd (Phys. Rev. A 50, 3954), a formula with no fitted constant, on the binding and kinetic energies of Hartree–Fock orbitals from PySCF 2.15.1. Those are in def2-TZVP. The level with the largest share (99%) of the orbital that ωB97X-D3(BJ)'s ion lacks is moved to ωB97M-V's vertical ionisation energy, as is any that lies above that, and the others keep Hartree–Fock's energies, which are often too deep. The rates depend strongly on those levels, so they're rougher than the peak. It's the total over all the ions that a collision gives, but leaves out excitation followed by autoionisation. Orbitals of like energies are listed together. Atoms beyond Ne have that basis uncontracted, and SBKJC core potentials, after Huo and Kim (Chem. Phys. Lett. 319, 576). Ionisation from those cores is left out.", "on_G₀W₀'s_levels": "The same sum, on ωB97X-D3(BJ)'s orbitals in that basis, with their binding energies from PySCF's G₀W₀ (density-fitted, by analytic continuation), and with no level moved. Each estimates a band of the photoelectron spectrum, without spin–orbit coupling, though beyond about 20 eV a real band often breaks up into satellites. Levels that DFT puts deeper than 40 eV only keep DFT's energies, and are marked so. A level's make-up is Löwdin's, in the free atoms' orbitals.", "dipole_and_polarisability": "ωB97M-V without its VV10 term, in PySCF, with all electrons in x2c-TZVPPall and diffuse functions. The polarisability is the electronic part alone, from the dipole in small static fields."}, "checks_against_measurements": ["On 1 measured peak cross section of a transition metal's compound, BEB on Hartree–Fock's levels is off by 0.30 Å² (2.0%), but that is too few to judge. BEB on G₀W₀'s levels is off by 9.7%.", "The rates, and the cross sections away from the peak, aren't checked.", "On 23 measured first photoelectron bands of transition metals' compounds (mostly closed shells), G₀W₀ is off by a mean of 0.25 eV (2.6%) and at most 0.7 eV, which passes the limit of 5% that was set beforehand. Their deeper levels aren't checked.", "On 16 measured polarisabilities (of hydrides, halides, three metallocenes and OsO4), ωB97M-V is off by a mean of 0.31 Å³ (3.6%), which passes the limit of 6% that was set beforehand, as do its trends. It had no case like this one, so this counts as unchecked."], "doubts": ["Some of these results are doubtful; see the notes after them."], "vertical_ionisation_energy_eV": {"ωB97M-V": 10.64, "PBE0-D3(BJ)": 10.48, "r²SCAN-D4": 10.42, "B2GP-PLYP-D3(BJ)": 10.94, "CCSD(T)": 10.69}, "Hartree–Fock_orbitals_[binding_eV,kinetic_eV,electrons]": [[12.0, 61.1, 2, "moved to the ionisation energy"], [12.5, 36.4, 2], [13.2, 60.1, 2], [13.3, 33.5, 2], [13.4, 50.4, 2], [14.5, 61.6, 2], [15.0, 53.8, 2], [32.6, 81.2, 4], [51.5, 46.1, 6], [89.9, 35.8, 2], [558.9, 794.6, 4]], "BEB_cross_section_Å²": {"12 eV": 0.101, "15 eV": 0.795, "20 eV": 2.57, "30 eV": 4.9, "50 eV": 6.85, "70 eV": 7.47, "100 eV": 7.51, "200 eV": 6.3, "500 eV": 3.88, "1000 eV": 2.4}, "its_peak": {"eV": 85, "Å²": 7.56}, "BEB_rate_coefficient_for_Maxwellian_electrons_m³_per_s": {"kT = 2 eV": {"value": 1.1e-16, "with_the_methods'_highest_and_lowest_ionisation_energies": [1e-16, 1.2e-16]}, "kT = 3 eV": {"value": 1.1e-15, "with_the_methods'_highest_and_lowest_ionisation_energies": [1.1e-15, 1.2e-15]}, "kT = 5 eV": {"value": 8.6e-15, "with_the_methods'_highest_and_lowest_ionisation_energies": [8.4e-15, 8.8e-15]}, "kT = 10 eV": {"value": 4.8e-14, "with_the_methods'_highest_and_lowest_ionisation_energies": [4.8e-14, 4.9e-14]}}, "on_G₀W₀'s_levels": {"G₀W₀_levels_[binding_eV,kinetic_eV,electrons,make-up]": [[10.7, 64.2, 2, "98% O 2p"], [11.7, 37.0, 2, "48% O 2p, 34% H 1s"], [11.9, 62.4, 2, "80% O 2p"], [12.3, 35.6, 2, "32% O 2p, 32% Ta 5d"], [12.4, 52.4, 2, "69% O 2p, 29% Ta 5d"], [12.8, 61.3, 2, "70% O 2p, 20% Ta 5d"], [13.3, 52.6, 2, "69% O 2p, 27% Ta 5d"], [27.3, 82.8, 4, "81% O 2s"], [46.2, 46.0, 6, "95% Ta 5p", "DFT's"], [80.3, 36.3, 2, "97% Ta 5s", "DFT's"], [522.6, 793.9, 4, "100% O 1s", "DFT's"]], "BEB_cross_section_Å²": {"12 eV": 0.128, "15 eV": 1.33, "20 eV": 3.33, "30 eV": 5.84, "50 eV": 7.95, "70 eV": 8.57, "100 eV": 8.55, "200 eV": 7.09, "500 eV": 4.33, "1000 eV": 2.67}, "its_peak": {"eV": 82, "Å²": 8.64}, "BEB_rate_coefficient_for_Maxwellian_electrons_m³_per_s": {"kT = 2 eV": 1.7e-16, "kT = 3 eV": 1.6e-15, "kT = 5 eV": 1.1e-14, "kT = 10 eV": 5.9e-14}, "agreement": "Its first level, at 10.67 eV, is within 1% of ωB97M-V's vertical ionisation energy. Its peak is 14% above that on Hartree–Fock's levels, and its rate at kT = 3 eV is 42% above theirs."}, "in_ωB97M-V": {"dipole_moment_D": 6.31, "mean_polarisability_Å³": 6.64}, "atoms_in_ωB97X-D3(BJ)_Å": "Ta 0.000 0.000 0.000; O 1.322 -0.917 -0.610; O 0.567 1.607 0.241; H -0.253 -0.635 1.651", "notes_on_the_results": {"doubts": ["In the reference determinant of B2GP-PLYP-D3(BJ), TaO2H⁺ at the neutral's structure is a mixture of spins (⟨S²⟩ is 0.91, against 0.75 for a pure doublet), which makes B2GP-PLYP-D3(BJ) less sure."]}, "run_times": ["ωB97X-D3(BJ) relaxations of a neutral species, with its vibrations, and its single points in four functionals and with spin–orbit coupling, and its ions at that structure, its Hartree–Fock orbitals and its dipole in small fields, in PySCF (4 atoms): 351 s on 4 vCPUs (AMD EPYC).", "ωB97X-D3(BJ) single points of a neutral and its cation, with the neutral's Hartree–Fock orbitals and G0W0 levels, in PySCF (4 atoms): 13 s on 4 vCPUs (AMD EPYC)."]}